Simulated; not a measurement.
{"reaction": "SnCl2(NMe2)2 → SnCl(NMe2)2 + Cl", "what": "Loss of Cl from dichlorobis(dimethylamido)tin as a radical, in the gas", "ligands": {"NMe2": "dimethylamido"}, "about": "Each species is calculated as one uncharged molecule in vacuum, in its lowest form found, whatever its form in a real solid, liquid or vapour. Molecules are chosen to fill series, and some have never been made.", "series": ["Loss of Cl from MCl2(NMe2)2 as a radical, in the gas", "Loss of X from Sn(NMe2)2X2 as a radical, in the gas", "Loss of Cl from SnCl2Z2 as a radical, in the gas", "Loss of Cl from SnClₙ(NMe2)₄₋ₙ as a radical, in the gas"], "method": {"program": "The DFT code, in Gaussian basis sets, with all electrons and scalar relativity (X2C).", "structures": "Shapes, conformers and spins were searched with the learned potential OrbMol-v2. The lowest few of each spin were then relaxed in PBE0-D3(BJ), which also gave the harmonic vibrations. That used x2c-TZVPPall on C and H, and the energies' basis on other atoms.", "energies": "Single points on those structures, each with a search for lower electronic states, in x2c-TZVPPall (quadruple zeta from K on) with added diffuse functions, and with no counterpoise correction. Open shells are unrestricted, and so is a singlet where that lowers it. Each species has the spin that is lowest in ωB97M-V, which is the main method. ωB97M(2) is a double hybrid.", "CCSD(T)": "On restricted Hartree–Fock orbitals, in x2c-TZVPPall, plus MP2's change on going to x2c-QZVPPall with added diffuse functions. Hf to Hg instead have cc-pwCVTZ-PP and cc-pwCVQZ-PP, with core potentials. The valence is correlated, with any shells just under it, and the rest is frozen. It isn't extrapolated to a complete basis. Where CCSD(T)'s reference wasn't Hartree–Fock's lowest determinant, both runs of MP2 kept that reference, by maximum overlap. ", "thermal_terms": "An ideal gas at 1 bar, of rigid rotors with PBE0-D3(BJ)'s unscaled harmonic vibrations. The entropy of modes under about 100 cm⁻¹ is damped by Grimme's formula. Only one conformer counts, so entropies and free energies of floppy molecules are rough. All the methods share these terms, and the spin–orbit shift.", "charges_and_bond_orders": "Intrinsic charges and spin populations come from the DFT code's own form of intrinsic atomic orbitals, and bond orders are Wiberg–Mayer indices in similar orbitals.", "spin_orbit_coupling": "Its shift is that of self-consistent two-component PBE0, in a triple-zeta basis with spin–orbit core potentials on heavy atoms. A light degenerate radical has its first-order lowering instead, and a free F, Cl or Br atom has its hydride's shift plus that lowering (an atom's from the DFT code's built-in PBE atom)."}, "check_against_measurements": "On 36 measured main-group bond enthalpies (nearly all to H, halogens or alkyls, and none of them to Ga or In), ωB97M-V is off by a mean of 10 kJ/mol (3.1%), and passes the marks that were set beforehand. Its changes between like molecules are 18% off, and 40 of the 40 clear ones have the right sign. The other methods' mean errors are PBE0-D3(BJ) 4.7% on 39, r²SCAN-D4 5.4% on 39, ωB97M(2) 3.3%, CCSD(T) 3.3% on 38. Cases that the two ωB97M functionals were probably fitted to don't count for those.", "check_of_the_search": "Of 139 random reactions that were searched again, with 2.5 times the effort and other random starts, 0 of 263 species and 2 of 32 saddles came out over 4 kJ/mol lower. The largest fall in a barrier was 41 kJ/mol (13%). The reaction enthalpies moved by a mean of 0.1 kJ/mol (0.04%). That leaves out 1 whose repeat hadn't ended.", "doubts": ["Some of these results are doubtful; see the notes after them."], "products_less_reactants": {"enthalpy_at_298_K_kJ_per_mol": {"ωB97M-V": 364.5, "PBE0-D3(BJ)": 345.6, "r²SCAN-D4": 330.4, "ωB97M(2)": 364.0, "CCSD(T)": 354.8}, "agreement": "The 5 values agree on its sign. They span 34 kJ/mol, or 9% of ωB97M-V's.", "its_parts_kJ_per_mol": {"ωB97M-V electronic energy": 374.0, "spin–orbit shift": -3.8, "PBE0-D3(BJ) zero-point energy": -8.2, "heating to 298 K": 2.4}, "PBE0-D3(BJ)_entropy_at_298_K_J_per_mol_K": 149, "ωB97M-V_Gibbs_energy_at_1_bar_kJ_per_mol": {"298 K": 320, "500 K": 288, "700 K": 257}, "D3(BJ)_dispersion's_part_of_PBE0's_value_kJ_per_mol": 9.1}, "the_broken_bond_in_PBE0-D3(BJ)": {"ligand": "Cl", "distances_Å": {"Sn–Cl": 2.331}, "bond_order": 0.78, "relaxed_force_constant_N_per_m": 210, "ligand's_intrinsic_charge_e": -0.39, "ligand's_Bader_charge_e": -0.59, "electronic_energy_to_part_the_unrelaxed_fragments_kJ_per_mol": 379, "their_relaxation_afterwards_kJ_per_mol": {"the rest": -25, "the ligand": 0}}, "ceilings_on_the_rate": {"method": "A rough ceiling, as no path was searched: the equilibrium constant, times the rate at which the two products would rejoin if every collision of hard spheres 5 Å across did so, and at most kT/h. A barrier to rejoining, a change of spin or the need to line up makes the real rate lower, perhaps by powers of ten. It's the forward rate alone, in the high-pressure limit, so a small molecule at a reactor's pressure can be far slower, and a surface far faster. The rates aren't checked against measurements, and an error of 10 kJ/mol changes one 8-fold at 300 °C. The methods share their entropies, whose error can be tenfold too, and isn't in the spread.", "200 °C": {"log10_of_the_rate_per_s": {"ωB97M-V": -22.5, "PBE0-D3(BJ)": -20.4, "r²SCAN-D4": -18.7, "ωB97M(2)": -22.4, "CCSD(T)": -21.4}, "spread_across_methods_in_powers_of_ten": 3.8, "in_ωB97M-V": {"set_by": "the products' parting", "ΔH_kJ_per_mol": 365, "log10_of_the_prefactor_of_exp(−ΔH/RT)_per_s": 17.8}}, "300 °C": {"log10_of_the_rate_per_s": {"ωB97M-V": -15.4, "PBE0-D3(BJ)": -13.7, "r²SCAN-D4": -12.3, "ωB97M(2)": -15.4, "CCSD(T)": -14.5}, "spread_across_methods_in_powers_of_ten": 3.1, "in_ωB97M-V": {"set_by": "the products' parting", "ΔH_kJ_per_mol": 365, "log10_of_the_prefactor_of_exp(−ΔH/RT)_per_s": 17.8}}, "400 °C": {"log10_of_the_rate_per_s": {"ωB97M-V": -10.5, "PBE0-D3(BJ)": -9.0, "r²SCAN-D4": -7.8, "ωB97M(2)": -10.4, "CCSD(T)": -9.7}, "spread_across_methods_in_powers_of_ten": 2.7, "in_ωB97M-V": {"set_by": "the products' parting", "ΔH_kJ_per_mol": 365, "log10_of_the_prefactor_of_exp(−ΔH/RT)_per_s": 17.8}}}, "species": [{"species": "SnCl2(NMe2)2", "name": "dichlorobis(dimethylamido)tin", "formula": "C4H12Cl2N2Sn", "spin": "singlet", "starts_relaxed": {"by the learned potential": 32, "by DFT, until clearly higher": 2}, "in_PBE0-D3(BJ)": {"bonds_to_the_centre": [{"ligand": "Cl", "count": 2, "distances_Å": {"Sn–Cl": 2.331}, "bond_order": 0.78, "relaxed_force_constant_N_per_m": 210, "ligand's_intrinsic_charge_e": -0.39}, {"ligand": "NMe2", "count": 2, "distances_Å": {"Sn–N": 1.998}, "bond_order": 0.83, "relaxed_force_constant_N_per_m": 279, "ligand's_intrinsic_charge_e": -0.3}], "angles_degrees": {"Cl–Sn–Cl": [107], "Cl–Sn–N": [106, 115], "N–Sn–N": [108]}, "centre's_charge_e": {"intrinsic": 1.39, "Bader": 2.1}, "dipole_moment_D": 2.73, "highest_filled_level_eV": -6.69, "orbital_gap_eV": 5.11, "zero_point_energy_kJ_per_mol": 436.4, "entropy_at_298_K_J_per_mol_K": 498, "strongest_harmonic_infrared_bands_[cm⁻¹,km/mol]": [[368, 74], [983, 192], [1224, 112], [2982, 329], [3041, 133]], "atoms_Å": "Sn 0.000 0.000 0.000; Cl -2.163 -0.426 -0.757; Cl 0.134 -0.872 2.157; C 0.913 -2.145 -1.861; N 1.240 -0.843 -1.322; C 2.656 -0.672 -1.070; H -0.160 -2.232 -2.034; H 1.227 -2.971 -1.207; H 1.417 -2.276 -2.825; H 3.064 -1.420 -0.374; H 2.858 0.320 -0.661; H 3.207 -0.761 -2.013; C -0.030 2.703 1.258; N 0.477 1.935 0.142; C 0.501 2.684 -1.098; H -0.030 2.103 2.169; H -1.048 3.083 1.093; H 0.622 3.567 1.429; H 1.172 3.544 -0.990; H 0.883 2.067 -1.914; H -0.487 3.067 -1.390"}}, {"species": "SnCl(NMe2)2", "name": "chlorobis(dimethylamido)tin", "formula": "C4H12ClN2Sn", "spin": "doublet", "⟨S²⟩_in_ωB97M-V": 0.769, "starts_relaxed": {"by the learned potential": 32, "by DFT, until clearly higher": 2}, "in_PBE0-D3(BJ)": {"bonds_to_the_centre": [{"ligand": "Cl", "count": 1, "distances_Å": {"Sn–Cl": 2.39}, "bond_order": 0.79, "relaxed_force_constant_N_per_m": 162, "ligand's_intrinsic_charge_e": -0.43}, {"ligand": "NMe2", "count": 1, "distances_Å": {"Sn–N": 2.072}, "bond_order": 0.84, "relaxed_force_constant_N_per_m": 170, "ligand's_intrinsic_charge_e": -0.26}, {"ligand": "NMe2", "count": 1, "distances_Å": {"Sn–N": 2.096}, "bond_order": 0.84, "relaxed_force_constant_N_per_m": 124, "ligand's_intrinsic_charge_e": -0.16}], "angles_degrees": {"Cl–Sn–N": [97, 103], "N–Sn–N": [100]}, "centre's_charge_e": {"intrinsic": 0.85, "Bader": 1.38}, "centre's_intrinsic_spin_population": 0.28, "dipole_moment_D": 3.61, "highest_filled_level_eV": -5.94, "orbital_gap_eV": 2.42, "zero_point_energy_kJ_per_mol": 428.2, "entropy_at_298_K_J_per_mol_K": 482, "strongest_harmonic_infrared_bands_[cm⁻¹,km/mol]": [[1242, 93], [1442, 114], [2971, 496], [2980, 162], [3015, 66]], "atoms_Å": "Sn 0.000 0.000 0.000; Cl -1.226 -1.907 0.757; C 0.963 -0.134 2.919; N 0.938 0.668 1.723; C 2.133 1.460 1.568; H 0.986 0.523 3.800; H 1.846 -0.786 2.980; H 0.072 -0.757 2.986; H 3.055 0.861 1.570; H 2.108 2.031 0.636; H 2.214 2.178 2.395; C -2.698 1.058 -0.983; N -1.618 1.331 -0.072; C -1.350 2.736 0.090; H -2.856 -0.017 -1.074; H -2.540 1.481 -1.985; H -3.621 1.501 -0.588; H -0.553 2.885 0.821; H -2.254 3.232 0.466; H -1.074 3.241 -0.846"}}, {"species": "Cl", "name": "chlorine atom", "formula": "Cl", "smiles": "[Cl]", "spin": "doublet", "⟨S²⟩_in_ωB97M-V": 0.752}], "notes_on_the_results": {"doubts": ["The DFT code warned of SnCl(NMe2)2 in CCSD(T) (reference not lowest), so that method's value is less sure."]}, "run_times": ["search over shapes, conformers and spins, with the learned potential OrbMol-v2, 2 runs (20 to 21 atoms): 129 to 152 s each on 4 vCPUs (AMD EPYC).", "PBE0-D3(BJ) relaxations and vibrations, in the DFT code, 2 runs (20 to 21 atoms): 360 to 460 s each on 8 vCPUs (AMD EPYC).", "single points in four functionals, with PBE0's charges and bond orders, in the DFT code, 2 runs (20 to 21 atoms): 150 to 213 s each on 8 vCPUs (AMD EPYC).", "PBE0-D3(BJ) relaxations and vibrations, in the DFT code (1 atoms): 5 s on 4 vCPUs (Intel Xeon).", "single points in four functionals, with PBE0's charges and bond orders, in the DFT code (1 atoms): 7 s on 4 vCPUs (Intel Xeon).", "PBE0 single points without and with spin–orbit coupling, in the DFT code, 2 runs (20 to 21 atoms): 25 to 113 s each on 8 vCPUs (AMD EPYC).", "CCSD(T) in a triple-zeta basis, and MP2 in a quadruple-zeta one, in the DFT code (21 atoms): 595 s on 32 vCPUs (AMD EPYC).", "CCSD(T) in a triple-zeta basis, and MP2 in a quadruple-zeta one, in the DFT code, 2 runs (20 atoms): 114 to 116 s each on one H100.", "PBE0 single points without and with spin–orbit coupling, in the DFT code (2 atoms): 3 s on 4 vCPUs (AMD EPYC).", "CCSD(T) in a triple-zeta basis, and MP2 in a quadruple-zeta one, in the DFT code (1 atoms): 4 s on 4 vCPUs (AMD EPYC).", "PBE0-D3(BJ) single points of the two unrelaxed fragments, in the DFT code (20 atoms): 14 s on 8 vCPUs (AMD EPYC)."]}